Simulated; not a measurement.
{"material": "amorphous P₂O₅ on Si₃Ge", "family": "amorphous insulators on silicon, germanium and other cubic channels", "design": {"channel": "Si3Ge", "host": "P", "guest": null, "share": 0.4, "nitrogen": 0}, "what": "one periodic stack of amorphous P₂O₅ and Si₃Ge(001), with two interfaces", "formula": "Ge24O106P36Si64", "method": "A stack is periodic, with two abrupt interfaces on Si₃Ge(001), and has no native oxide, interlayer, hydrogen or fixed charge. The insulator has just enough extra anions to take the electrons of the faces' cut bonds. The channel is an unstrained, ordered cell of eight atoms, and not a random alloy. The insulator was melted and quenched between the faces by the learned potential PET-MAD, with every mass set to 25 u, under restraints that keep the channel whole, its back bonds free of anions, the anions apart and the film unpolarised. Then r²SCAN relaxed it for up to about eight steps at one k-point, with the channel's inner planes held, and lined up the two sides by the potentials at their atoms. The insulator's edges are medians over 6 cells of the glass alone, which PET-MAD quenched and r²SCAN relaxed. They are from PBE0 with 1/ε∞ of exact exchange, in one snapshot of PET-MAD's zero-point and 300 K vibrations. The channel's edges are HSE06's at r²SCAN's lattice, with the valence edge raised as spin–orbit coupling raises r²SCAN's. The code is our DFT code, but for the channel's lattice and spin–orbit shift and the glass's ε∞, which are VASP's.", "check_against_measurements": {"summary": "This method failed its check, against internal photoemission from one group on 12 channels and photoemission from seven groups on silicon. Between channels, a change in the insulator's conduction edge over the channel's valence edge was 0.68 eV off (root mean square), where 0.5 was allowed and predicting no change gives 0.70. A change of insulator was 0.69 eV off for electrons, against 0.64, and 0.87 for holes, against 0.92. Without silica, both were about twice as far off as predicting no change. Against internal photoemission, the conduction edges of insulators other than silica lay 0.5 eV too low on silicon, on average, and 0.5 eV too high on germanium. Barriers for holes were 0.7 eV too high on average, and Al₂O₃'s and HfO₂'s on silicon 0.9 to 2.3 eV too high. Nine of the alloy channels weren't compared, SiGe among them. The channel's gap, which the barrier for electrons subtracts, is unchecked, as are the density, the permittivity and the bonds.", "properties": {}}, "caveats": ["The potential feels no long-range field, and it sets where the ions near the interface end up, and so the interface's dipole. Melting eight pairs again in r²SCAN moved their mean barriers by up to 0.7 eV, and the standard errors leave that out.", "A stack has a gap if r²SCAN gives it over 0.3 eV at its one k-point. The others are averaged in, and the mean is unsound if they are the majority.", "By our own rule, a cell is partly crystallised if its cations' strongest Bragg peak is over half a perfect crystal's. Glassy ones have 0.15 to 0.4 of it, and some lie between.", "The hybrid's gaps of these glasses can miss those of real films by about 2 eV either way. Silica's is 9.9 eV against a measured 8.9 (Afanas'ev and Stesmans, 2000)."], "this_stack": {"electron_barrier_ev": null, "hole_barrier_ev": null, "r2scan_gap_at_one_k_point_ev": 0.277}, "mean_of_all_stacks": {"electron_barrier_ev": null, "hole_barrier_ev": null, "percent_with_a_gap": 40.0}, "partly_crystallised": false, "strongest_bragg_peak_of_the_cations": 0.25, "mean_atom_of_the_channel_faces": {"bonds_to_insulator_anions": 2.438, "bonds_to_insulator_cations": 0.0, "bonds_along_the_face": 0.0, "share_with_under_four_bonds": 0.0}, "largest_force_left_ev_angstrom": 0.206, "quench_ps": 15.0, "structure_from_learned_potential": {"lattice_angstrom": [[10.99, 0.0, 0.0], [0.0, 10.99, 0.0], [0.0, 0.0, 35.754]], "sites_fractional": [["Si", 0.9494, 0.9687, 0.3815], ["Si", 0.2787, 0.2155, 0.3815], ["Si", 0.0283, 0.5225, 0.38], ["Si", 0.2345, 0.7211, 0.3825], ["Si", 0.5339, 0.0313, 0.4349], ["Si", 0.6995, 0.2301, 0.4006], ["Si", 0.5317, 0.5412, 0.382], ["Si", 0.7404, 0.7575, 0.3887], ["Ge", 0.1331, 0.3565, 0.3481], ["Si", 0.412, 0.0947, 0.3434], ["Ge", 0.1192, 0.8739, 0.3484], ["Si", 0.3783, 0.6264, 0.344], ["Ge", 0.6312, 0.3732, 0.3494], ["Si", 0.8566, 0.1327, 0.3504], ["Ge", 0.6019, 0.894, 0.3469], ["Si", 0.8736, 0.6332, 0.3476], ["Si", 0.9937, 0.2434, 0.3096], ["Ge", 0.2517, 0.999, 0.3083], ["Si", 0.9992, 0.7497, 0.3074], ["Ge", 0.2507, 0.4945, 0.3076], ["Si", 0.5038, 0.2503, 0.308], ["Ge", 0.7473, 0.0037, 0.3081], ["Si", 0.4988, 0.7532, 0.3067], ["Ge", 0.7545, 0.5009, 0.3084], ["Si", 0.1236, 0.1264, 0.269], ["Si", 0.3764, 0.3736, 0.269], ["Si", 0.1236, 0.6264, 0.269], ["Si", 0.3764, 0.8736, 0.269], ["Si", 0.6236, 0.1264, 0.269], ["Si", 0.8764, 0.3736, 0.269], ["Si", 0.6236, 0.6264, 0.269], ["Si", 0.8764, 0.8736, 0.269], ["Si", 0.9986, 0.0014, 0.2314], ["Si", 0.2514, 0.2486, 0.2314], ["Si", 0.9986, 0.5014, 0.2314], ["Si", 0.2514, 0.7486, 0.2314], ["Si", 0.4986, 0.0014, 0.2314], ["Si", 0.7514, 0.2486, 0.2314], ["Si", 0.4986, 0.5014, 0.2314], ["Si", 0.7514, 0.7486, 0.2314], ["Ge", 0.1236, 0.3736, 0.193], ["Si", 0.3764, 0.1264, 0.193], ["Ge", 0.1236, 0.8736, 0.193], ["Si", 0.3764, 0.6264, 0.193], ["Ge", 0.6236, 0.3736, 0.193], ["Si", 0.8764, 0.1264, 0.193], ["Ge", 0.6236, 0.8736, 0.193], ["Si", 0.8764, 0.6264, 0.193], ["Si", 0.9986, 0.2486, 0.1537], ["Ge", 0.2514, 0.0014, 0.1537], ["Si", 0.9986, 0.7486, 0.1537], ["Ge", 0.2514, 0.5014, 0.1537], ["Si", 0.4986, 0.2486, 0.1537], ["Ge", 0.7514, 0.0014, 0.1537], ["Si", 0.4986, 0.7486, 0.1537], ["Ge", 0.7514, 0.5014, 0.1537], ["Si", 0.1236, 0.1264, 0.1153], ["Si", 0.3764, 0.3736, 0.1153], ["Si", 0.1236, 0.6264, 0.1153], ["Si", 0.3764, 0.8736, 0.1153], ["Si", 0.6236, 0.1264, 0.1153], ["Si", 0.8764, 0.3736, 0.1153], ["Si", 0.6236, 0.6264, 0.1153], ["Si", 0.8764, 0.8736, 0.1153], ["Si", 0.9986, 0.0003, 0.0786], ["Si", 0.2485, 0.2481, 0.0779], ["Si", 0.9985, 0.4993, 0.0758], ["Si", 0.2516, 0.7456, 0.0782], ["Si", 0.5026, 0.9959, 0.0788], ["Si", 0.7561, 0.2452, 0.0785], ["Si", 0.5002, 0.5023, 0.0783], ["Si", 0.755, 0.7464, 0.0766], ["Ge", 0.1159, 0.3629, 0.037], ["Si", 0.3797, 0.1212, 0.0433], ["Ge", 0.1141, 0.859, 0.0424], ["Si", 0.3821, 0.6329, 0.0397], ["Ge", 0.6339, 0.3767, 0.0432], ["Si", 0.892, 0.1374, 0.0409], ["Ge", 0.6266, 0.8768, 0.0393], ["Si", 0.8885, 0.632, 0.037], ["Si", 0.0843, 0.2305, 0.9832], ["Ge", 0.24, 0.9996, 0.0073], ["Si", 0.9793, 0.7918, 0.9909], ["Ge", 0.276, 0.4817, 0.0047], ["Si", 0.4911, 0.2633, 0.0099], ["Ge", 0.771, 0.0019, 0.0033], ["Si", 0.5306, 0.7257, 0.0018], ["Ge", 0.7488, 0.508, 0.9997], ["O", 0.4409, 0.9232, 0.4191], ["P", 0.6633, 0.9149, 0.5369], ["O", 0.4085, 0.1636, 0.5252], ["P", 0.9497, 0.9616, 0.7368], ["O", 0.9596, 0.0163, 0.4975], ["O", 0.1919, 0.3822, 0.8966], ["O", 0.5143, 0.0171, 0.9286], ["O", 0.3611, 0.4056, 0.8509], ["P", 0.7265, 0.7297, 0.6774], ["P", 0.8065, 0.3202, 0.4753], ["O", 0.9658, 0.4751, 0.4196], ["O", 0.6129, 0.1758, 0.4909], ["O", 0.3749, 0.0468, 0.5857], ["O", 0.1463, 0.4724, 0.4677], ["O", 0.2296, 0.7168, 0.9772], ["P", 0.7123, 0.7411, 0.5973], ["O", 0.7417, 0.2527, 0.855], ["O", 0.3412, 0.8714, 0.4835], ["O", 0.0675, 0.8709, 0.9604], ["O", 0.0976, 0.6559, 0.5281], ["O", 0.0072, 0.0176, 0.4218], ["O", 0.7231, 0.0595, 0.9581], ["O", 0.4029, 0.7612, 0.8964], ["O", 0.9725, 0.2339, 0.851], ["O", 0.6871, 0.4333, 0.7887], ["O", 0.4318, 0.1139, 0.4565], ["P", 0.2731, 0.3554, 0.9329], ["O", 0.975, 0.6745, 0.9595], ["O", 0.4959, 0.5038, 0.7469], ["P", 0.5985, 0.1077, 0.9426], ["O", 0.5952, 0.9114, 0.763], ["O", 0.2698, 0.5852, 0.8824], ["P", 0.8796, 0.6412, 0.9307], ["O", 0.7375, 0.7251, 0.7658], ["O", 0.9449, 0.5123, 0.5595], ["O", 0.0617, 0.6218, 0.5988], ["P", 0.9832, 0.8097, 0.6894], ["O", 0.7751, 0.5737, 0.9478], ["O", 0.51, 0.7443, 0.4567], ["O", 0.8553, 0.8694, 0.9901], ["O", 0.6165, 0.6594, 0.5863], ["O", 0.8493, 0.6988, 0.5934], ["O", 0.2563, 0.4769, 0.955], ["O", 0.5744, 0.299, 0.4234], ["O", 0.2094, 0.1105, 0.4076], ["O", 0.7102, 0.7987, 0.6381], ["P", 0.4859, 0.8486, 0.7852], ["P", 0.2767, 0.7289, 0.8777], ["O", 0.088, 0.7809, 0.6669], ["O", 0.9618, 0.6517, 0.8288], ["O", 0.5829, 0.1664, 0.5736], ["P", 0.4133, 0.6022, 0.7698], ["O", 0.618, 0.4221, 0.8845], ["O", 0.1941, 0.2571, 0.9535], ["O", 0.3747, 0.9322, 0.7764], ["O", 0.6175, 0.7554, 0.9021], ["P", 0.5585, 0.4546, 0.7847], ["O", 0.706, 0.3985, 0.486], ["P", 0.0174, 0.4839, 0.4601], ["O", 0.8502, 0.8669, 0.394], ["O", 0.4348, 0.3303, 0.4763], ["O", 0.4914, 0.5636, 0.8071], ["O", 0.19, 0.7859, 0.9097], ["P", 0.8996, 0.3412, 0.9496], ["O", 0.912, 0.1117, 0.5627], ["O", 0.4685, 0.4965, 0.4252], ["O", 0.8116, 0.947, 0.7537], ["P", 0.9219, 0.575, 0.6002], ["P", 0.3328, 0.0492, 0.7491], ["P", 0.1982, 0.8211, 0.9526], ["P", 0.0887, 0.5527, 0.5595], ["O", 0.7545, 0.635, 0.8616], ["O", 0.7826, 0.3566, 0.9728], ["O", 0.8404, 0.206, 0.5009], ["P", 0.6342, 0.8067, 0.4657], ["O", 0.9958, 0.431, 0.9587], ["O", 0.4629, 0.7318, 0.7587], ["O", 0.9544, 0.2126, 0.9597], ["O", 0.1325, 0.6198, 0.3937], ["O", 0.8756, 0.5034, 0.6309], ["O", 0.4929, 0.571, 0.9284], ["P", 0.0917, 0.9541, 0.5015], ["O", 0.2831, 0.5871, 0.7706], ["O", 0.3466, 0.3117, 0.4119], ["O", 0.3042, 0.7459, 0.424], ["O", 0.6578, 0.7988, 0.5091], ["O", 0.6214, 0.9456, 0.4613], ["O", 0.3865, 0.3614, 0.0036], ["P", 0.9968, 0.7169, 0.5024], ["P", 0.4819, 0.1958, 0.4901], ["P", 0.7131, 0.8421, 0.7487], ["O", 0.6904, 0.8401, 0.7044], ["O", 0.9972, 0.8166, 0.7345], ["O", 0.9288, 0.9466, 0.6903], ["P", 0.4728, 0.0994, 0.5642], ["O", 0.8008, 0.2638, 0.4345], ["O", 0.0701, 0.8226, 0.4815], ["O", 0.3943, 0.3108, 0.9243], ["O", 0.6608, 0.6175, 0.682], ["O", 0.7504, 0.8749, 0.8558], ["O", 0.631, 0.6447, 0.3913], ["O", 0.5516, 0.1877, 0.9759], ["P", 0.231, 0.461, 0.8616], ["O", 0.2792, 0.9352, 0.9606], ["O", 0.9671, 0.6191, 0.4716], ["O", 0.9412, 0.5744, 0.8968], ["O", 0.9316, 0.3929, 0.4813], ["O", 0.2518, 0.7778, 0.8413], ["O", 0.6294, 0.0944, 0.407], ["O", 0.718, 0.8667, 0.5738], ["O", 0.1847, 0.4638, 0.5582], ["O", 0.1381, 0.4679, 0.8333], ["O", 0.7329, 0.756, 0.4416], ["P", 0.407, 0.286, 0.8299], ["O", 0.4978, 0.7766, 0.9595], ["P", 0.8723, 0.3083, 0.8632], ["O", 0.8701, 0.7212, 0.682], ["P", 0.7362, 0.7685, 0.8787], ["O", 0.509, 0.8197, 0.824], ["O", 0.6243, 0.6155, 0.0006], ["O", 0.7551, 0.0048, 0.5206], ["P", 0.104, 0.1073, 0.4371], ["O", 0.1426, 0.9502, 0.5386], ["O", 0.4404, 0.1203, 0.7395], ["O", 0.8352, 0.7648, 0.9126], ["O", 0.6409, 0.2082, 0.9134], ["O", 0.1127, 0.0972, 0.9991], ["P", 0.6223, 0.2923, 0.8783], ["P", 0.3865, 0.8267, 0.448], ["O", 0.514, 0.233, 0.8557], ["P", 0.8882, 0.58, 0.8535], ["O", 0.8903, 0.7632, 0.5217], ["P", 0.457, 0.3604, 0.4337], ["O", 0.8636, 0.4422, 0.8461], ["O", 0.4772, 0.3378, 0.795], ["O", 0.1624, 0.0273, 0.4701], ["O", 0.0614, 0.2261, 0.449], ["P", 0.8736, 0.0922, 0.5247], ["O", 0.8617, 0.3347, 0.9072], ["P", 0.5023, 0.7005, 0.9221], ["O", 0.3172, 0.1936, 0.8217], ["O", 0.5367, 0.9636, 0.5398]]}, "structure_after_r2scan": {"lattice_angstrom": [[10.99, 0.0, 0.0], [0.0, 10.99, 0.0], [0.0, 0.0, 35.754]], "sites_fractional": [["Si", 0.9537, 0.9682, 0.3805], ["Si", 0.2794, 0.2198, 0.3806], ["Si", 0.0296, 0.5278, 0.3791], ["Si", 0.236, 0.7264, 0.3804], ["Si", 0.5384, 0.0402, 0.4321], ["Si", 0.7081, 0.2359, 0.3963], ["Si", 0.5306, 0.5455, 0.3808], ["Si", 0.7422, 0.7589, 0.387], ["Ge", 0.1319, 0.3591, 0.3482], ["Si", 0.4104, 0.1008, 0.3431], ["Ge", 0.121, 0.8773, 0.3476], ["Si", 0.3788, 0.6302, 0.3431], ["Ge", 0.6285, 0.3775, 0.3489], ["Si", 0.8588, 0.1323, 0.3509], ["Ge", 0.6064, 0.8924, 0.3468], ["Si", 0.874, 0.6346, 0.346], ["Si", 0.9936, 0.2441, 0.3094], ["Ge", 0.253, 0.0023, 0.3078], ["Si", 0.0009, 0.7513, 0.3068], ["Ge", 0.2509, 0.4954, 0.3074], ["Si", 0.5041, 0.2526, 0.3075], ["Ge", 0.7489, 0.0042, 0.3079], ["Si", 0.5012, 0.755, 0.3062], ["Ge", 0.7544, 0.5019, 0.3076], ["Si", 0.1236, 0.1264, 0.269], ["Si", 0.3764, 0.3736, 0.269], ["Si", 0.1236, 0.6264, 0.269], ["Si", 0.3764, 0.8736, 0.269], ["Si", 0.6236, 0.1264, 0.269], ["Si", 0.8764, 0.3736, 0.269], ["Si", 0.6236, 0.6264, 0.269], ["Si", 0.8764, 0.8736, 0.269], ["Si", 0.9986, 0.0014, 0.2314], ["Si", 0.2514, 0.2486, 0.2314], ["Si", 0.9986, 0.5014, 0.2314], ["Si", 0.2514, 0.7486, 0.2314], ["Si", 0.4986, 0.0014, 0.2314], ["Si", 0.7514, 0.2486, 0.2314], ["Si", 0.4986, 0.5014, 0.2314], ["Si", 0.7514, 0.7486, 0.2314], ["Ge", 0.1236, 0.3736, 0.193], ["Si", 0.3764, 0.1264, 0.193], ["Ge", 0.1236, 0.8736, 0.193], ["Si", 0.3764, 0.6264, 0.193], ["Ge", 0.6236, 0.3736, 0.193], ["Si", 0.8764, 0.1264, 0.193], ["Ge", 0.6236, 0.8736, 0.193], ["Si", 0.8764, 0.6264, 0.193], ["Si", 0.9986, 0.2486, 0.1537], ["Ge", 0.2514, 0.0014, 0.1537], ["Si", 0.9986, 0.7486, 0.1537], ["Ge", 0.2514, 0.5014, 0.1537], ["Si", 0.4986, 0.2486, 0.1537], ["Ge", 0.7514, 0.0014, 0.1537], ["Si", 0.4986, 0.7486, 0.1537], ["Ge", 0.7514, 0.5014, 0.1537], ["Si", 0.1236, 0.1264, 0.1153], ["Si", 0.3764, 0.3736, 0.1153], ["Si", 0.1236, 0.6264, 0.1153], ["Si", 0.3764, 0.8736, 0.1153], ["Si", 0.6236, 0.1264, 0.1153], ["Si", 0.8764, 0.3736, 0.1153], ["Si", 0.6236, 0.6264, 0.1153], ["Si", 0.8764, 0.8736, 0.1153], ["Si", 0.0026, 0.9985, 0.0785], ["Si", 0.2489, 0.249, 0.0769], ["Si", 0.9944, 0.5038, 0.0751], ["Si", 0.2482, 0.7492, 0.0778], ["Si", 0.4996, 0.9984, 0.0777], ["Si", 0.752, 0.2523, 0.0784], ["Si", 0.4965, 0.5055, 0.0783], ["Si", 0.7526, 0.7497, 0.076], ["Ge", 0.1155, 0.369, 0.037], ["Si", 0.3841, 0.1274, 0.0404], ["Ge", 0.1173, 0.8649, 0.0395], ["Si", 0.3769, 0.6364, 0.039], ["Ge", 0.6323, 0.3843, 0.0426], ["Si", 0.878, 0.1256, 0.0434], ["Ge", 0.6195, 0.8744, 0.0376], ["Si", 0.8864, 0.6407, 0.0353], ["Si", 0.0795, 0.2439, 0.9829], ["Ge", 0.2391, 0.0125, 0.0055], ["Si", 0.9767, 0.7971, 0.9902], ["Ge", 0.2743, 0.4851, 0.0037], ["Si", 0.4927, 0.2742, 0.0072], ["Ge", 0.7632, 0.9993, 0.0018], ["Si", 0.5225, 0.7234, 0.9993], ["Ge", 0.7425, 0.5208, 0.9988], ["O", 0.4434, 0.9323, 0.4166], ["P", 0.6694, 0.9195, 0.5355], ["O", 0.4247, 0.1727, 0.5246], ["P", 0.9292, 0.991, 0.7386], ["O", 0.9627, 0.0289, 0.4975], ["O", 0.1817, 0.411, 0.8943], ["O", 0.4942, 0.0215, 0.9459], ["O", 0.3635, 0.4404, 0.8544], ["P", 0.7067, 0.7573, 0.6785], ["P", 0.8056, 0.3279, 0.4733], ["O", 0.9668, 0.4863, 0.4192], ["O", 0.6202, 0.1789, 0.4854], ["O", 0.3958, 0.0673, 0.5871], ["O", 0.1475, 0.4753, 0.4666], ["O", 0.229, 0.7336, 0.9705], ["P", 0.7392, 0.7523, 0.5983], ["O", 0.7342, 0.2593, 0.8551], ["O", 0.341, 0.881, 0.4807], ["O", 0.0581, 0.886, 0.9595], ["O", 0.1104, 0.6723, 0.5262], ["O", 0.0113, 0.0155, 0.4212], ["O", 0.7186, 0.0707, 0.9578], ["O", 0.3942, 0.7974, 0.895], ["O", 0.9656, 0.2671, 0.8473], ["O", 0.6534, 0.5233, 0.7974], ["O", 0.4348, 0.1185, 0.4552], ["P", 0.26, 0.3684, 0.9301], ["O", 0.9759, 0.6878, 0.9558], ["O", 0.4741, 0.5749, 0.7492], ["P", 0.5886, 0.1139, 0.945], ["O", 0.5644, 0.9653, 0.7567], ["O", 0.2594, 0.6177, 0.8839], ["P", 0.8738, 0.6609, 0.9287], ["O", 0.6932, 0.7696, 0.7641], ["O", 0.9744, 0.5415, 0.5676], ["O", 0.1009, 0.6671, 0.5986], ["P", 0.9635, 0.8285, 0.6949], ["O", 0.7691, 0.5965, 0.9461], ["O", 0.512, 0.7546, 0.4541], ["O", 0.8492, 0.8718, 0.9875], ["O", 0.6665, 0.6509, 0.5861], ["O", 0.883, 0.7365, 0.598], ["O", 0.2536, 0.4872, 0.9538], ["O", 0.5739, 0.3039, 0.4202], ["O", 0.2103, 0.113, 0.4063], ["O", 0.7149, 0.8171, 0.637], ["P", 0.4588, 0.9166, 0.7847], ["P", 0.2696, 0.7604, 0.8761], ["O", 0.0624, 0.7871, 0.6716], ["O", 0.9367, 0.6512, 0.8228], ["O", 0.6097, 0.1671, 0.5691], ["P", 0.3728, 0.6647, 0.7689], ["O", 0.6172, 0.402, 0.8986], ["O", 0.1741, 0.2731, 0.9491], ["O", 0.3525, 0.006, 0.7774], ["O", 0.6109, 0.803, 0.8998], ["P", 0.5255, 0.5277, 0.7886], ["O", 0.7049, 0.4062, 0.4839], ["P", 0.0187, 0.4915, 0.4597], ["O", 0.8554, 0.8648, 0.3923], ["O", 0.4395, 0.3348, 0.4746], ["O", 0.4334, 0.6235, 0.809], ["O", 0.179, 0.8213, 0.9055], ["P", 0.8921, 0.3564, 0.9497], ["O", 0.9076, 0.1244, 0.562], ["O", 0.4671, 0.502, 0.4236], ["O", 0.785, 0.9815, 0.7501], ["P", 0.9641, 0.6188, 0.6068], ["P", 0.3087, 0.1369, 0.7559], ["P", 0.1888, 0.8428, 0.9497], ["P", 0.1154, 0.5828, 0.5617], ["O", 0.7389, 0.6615, 0.8618], ["O", 0.7731, 0.3764, 0.9711], ["O", 0.8418, 0.2135, 0.4986], ["P", 0.6373, 0.8144, 0.4634], ["O", 0.9878, 0.4482, 0.956], ["O", 0.4191, 0.7979, 0.7613], ["O", 0.9431, 0.2298, 0.9637], ["O", 0.1345, 0.625, 0.3921], ["O", 0.9294, 0.5524, 0.6398], ["O", 0.499, 0.5983, 0.9131], ["P", 0.0932, 0.9655, 0.5011], ["O", 0.2471, 0.6425, 0.7602], ["O", 0.3457, 0.3171, 0.4109], ["O", 0.3067, 0.7553, 0.4214], ["O", 0.6618, 0.8065, 0.5068], ["O", 0.6273, 0.9524, 0.4576], ["O", 0.3841, 0.3666, 0.9992], ["P", 0.003, 0.7272, 0.5023], ["P", 0.4895, 0.2015, 0.4877], ["P", 0.6784, 0.8858, 0.7457], ["O", 0.6617, 0.875, 0.7007], ["O", 0.9777, 0.8454, 0.7392], ["O", 0.9185, 0.9677, 0.6919], ["P", 0.4929, 0.1075, 0.5629], ["O", 0.8022, 0.2743, 0.4324], ["O", 0.0687, 0.8357, 0.4803], ["O", 0.3753, 0.313, 0.9198], ["O", 0.6351, 0.6481, 0.6806], ["O", 0.7577, 0.8993, 0.8533], ["O", 0.6345, 0.6443, 0.3902], ["O", 0.5629, 0.2294, 0.9692], ["P", 0.2294, 0.4951, 0.8616], ["O", 0.2669, 0.958, 0.9576], ["O", 0.974, 0.6282, 0.4717], ["O", 0.9302, 0.5957, 0.8935], ["O", 0.9301, 0.4022, 0.4803], ["O", 0.2499, 0.7989, 0.8381], ["O", 0.6335, 0.1024, 0.4038], ["O", 0.7252, 0.8727, 0.572], ["O", 0.2123, 0.4955, 0.5589], ["O", 0.1506, 0.5031, 0.8296], ["O", 0.7355, 0.759, 0.4399], ["P", 0.4027, 0.3303, 0.8287], ["O", 0.4925, 0.7803, 0.9576], ["P", 0.8602, 0.3244, 0.8633], ["O", 0.8447, 0.745, 0.6901], ["P", 0.7336, 0.798, 0.8777], ["O", 0.498, 0.8959, 0.8227], ["O", 0.6013, 0.6022, 0.9941], ["O", 0.7585, 0.0107, 0.5183], ["P", 0.1032, 0.1121, 0.4353], ["O", 0.1468, 0.9573, 0.5377], ["O", 0.4162, 0.1954, 0.74], ["O", 0.8309, 0.787, 0.9115], ["O", 0.6137, 0.165, 0.9039], ["O", 0.1119, 0.1117, 0.9985], ["P", 0.6146, 0.286, 0.8799], ["P", 0.3884, 0.8369, 0.4454], ["O", 0.5118, 0.2647, 0.8495], ["P", 0.8662, 0.5957, 0.8519], ["O", 0.8958, 0.7693, 0.5222], ["P", 0.4589, 0.365, 0.4317], ["O", 0.8303, 0.4584, 0.8494], ["O", 0.4617, 0.3978, 0.7943], ["O", 0.1626, 0.041, 0.4699], ["O", 0.0562, 0.2326, 0.4435], ["P", 0.8725, 0.1028, 0.5239], ["O", 0.8575, 0.3324, 0.9078], ["P", 0.4996, 0.7289, 0.9168], ["O", 0.31, 0.2427, 0.8179], ["O", 0.5419, 0.9674, 0.5386]]}, "definitions": "The barrier for holes is the channel's valence edge less the insulator's, and that for electrons is the insulator's conduction edge less the channel's. By our own rule, the glass's valence edge passes over one filled level for every 20 anions, which in oxides usually puts it 0.2 to 0.7 eV under the highest, and with nitrogen can put it further. Its conduction edge passes over up to as many empty levels that are spread over fewer than ten atoms.", "notes_on_the_results": {"why_null": "Most of this design's stacks have no gap, so charge can cross their interfaces and pin the line-up. The mean barriers are left null, as are those of each stack with no gap."}, "run_times": ["r²SCAN and HSE06 on the channel's crystal in our DFT code (8 atoms): 120 s on 16 vCPUs (Intel Xeon).", "melt, quench and vibrations of the glass with PET-MAD, 6 runs (112 atoms): 2,227 to 4,585 s each on 4 vCPUs (AMD EPYC).", "r²SCAN relaxation of the glass in our DFT code, 6 runs (112 atoms): 419 to 1,302 s each on 16 vCPUs (AMD EPYC, Intel Xeon).", "levels of the glass in our DFT code, once with HSE06 and twice with dielectric-dependent PBE0, 6 runs (112 atoms): 231 to 445 s each on 16 vCPUs (AMD EPYC, Intel Xeon).", "melt and quench of the insulator on the channel with PET-MAD, 10 runs (230 atoms): 1,054 to 1,429 s each on 16 vCPUs (AMD EPYC, Intel Xeon).", "r²SCAN relaxation of the stack in our DFT code, 10 runs (230 atoms): 230 to 371 s each on 16 vCPUs (AMD EPYC, Intel Xeon)."]}